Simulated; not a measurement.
{"step": "NH2* → NH* + H*", "face": "CsCl-type RuSi(110)", "about": "Part of a network of reactions for the thermal atomic layer deposition of RuSi on itself. The slab was cut from the crystal at rev-vdW-DF2's lattice (a = 2.931 Å), and is 6.3 Å thick, with its lowest 50% of atoms held and Ru and Si outermost. In rev-vdW-DF2 it had the lowest surface energy of 8 endings of 5 low-index faces that aren't polar, each in its smallest cell, at chemical potentials midway between those of the film's equilibria with its two neighbouring solids. In rev-vdW-DF2's tests of this slab with Cl, CO and an adatom, a finer k-mesh than the energies' moved an energy of adsorption by up to 0.03 eV (1.5%), a wider cell (where the site was the same) by 0.02 eV (1.1%), and more held layers by 0.04 eV (2.2%), where the percentages are of those energies' mean size. The film is taken to be this form of the crystal, though it may grow in another, or be amorphous.", "method": "Plane-wave PAW DFT in our DFT code. rev-vdW-DF2 made the structures and vibrations, from starts that learned potentials proposed, and r²SCAN+rVV10, optB88-vdW and RPBE are single points on those structures. optB88-vdW is close kin to rev-vdW-DF2, so their agreement shows little, and RPBE has no dispersion, so it binds large fragments too weakly. A star marks what is adsorbed. Each fragment is alone in its cell on a clean face, where a film that grows is crowded and rough. Energies are electronic, with no zero-point energy unless they say so. The slab is Ru32Si32, with its lowest 32 atoms held, in a cell of 0.97 nm² by 22.5 Å, with a dipole correction. Its k-mesh is 2×2 shifted for structures and 3×3 for energies, which are extrapolated from a Gaussian smearing of 0.2 eV. Each energy had a search for lower electronic states. rev-vdW-DF2's also tested for a magnet, and the other methods have spin only where it found one. Wavenumbers are with the slab held still, so by the reduced mass the stretch of a bond to one of its atoms is too low, by up to about half where that atom is much the lighter. Reactants and products are each at their lowest found, and apart, from runs that aren't among those timed here. Atoms count as bonded within 1.22 times the sum of their covalent radii plus 0.1 Å, and hollows of different stacking aren't told apart.", "search": "The learned potential PET-MAD began 18 scans and 40 guesses with the bonds half made, and refined the lowest, which it also tried at 24 other places. Another learned potential climbed from 32 copies of the lowest tops. DFT tried 4 of the lowest paths, and a lower one may exist. Moves between sites and conformers are taken to be faster than the step. One calculator jumped between all these structures, which is the likely cause of any warning on its trajectory's energy.", "known_errors": ["Against 15 barriers of small molecules on Ru, Rh, Ir and NiAl, derived from measurements (three are those of functionals that match molecular beams, one of them RPBE), the mean absolute error was 0.41 eV (46% of the mean size) in rev-vdW-DF2, 0.50 (55%) in r²SCAN+rVV10, 0.35 (39%) in optB88-vdW and 0.16 (18%) in RPBE. On average rev-vdW-DF2 put the 7 from the gas 0.56 eV (77%) too low, the 5 splittings on the surface 0.29 eV (31%) too low and the 3 recombinations 0.28 eV (22%) too high. In rev-vdW-DF2, 29 differences between them of over 0.2 eV (0.87 on average) were 58% off, and 86% had the right sign. So rev-vdW-DF2 missed our pass mark (0.2 eV and 25%, with differences under 50% off and 85% right in sign). RPBE met it. Trends between faces are barely tested. No measured case had a halogen, a precursor or a large ligand, or was on Mo or a silicide.", "A random 162 steps were searched again on PET-MAD alone, about three times as hard and from another seed. In rev-vdW-DF2 its top was over 0.1 eV lower (about 14% of a typical barrier) in 24, and that much higher in 11. Only 10 of the lower ones were converged saddles that lead to the products, and those were at most 0.5 eV lower.", "As a test of the program alone, VASP made r²SCAN+rVV10 single points on the same structures for 1099 steps of smaller fragments without spin. Its barriers differed from our DFT code's by a mean 0.004 eV (0.6% of their mean size), and by at most 0.03."], "outcome": "The top is a saddle that was converged on DFT's forces, with a negative curvature along its mode. DFT relaxations from its two sides gave the structures before and after it. Those could stop at 0.05 eV/Å, so either may be a shelf and no true minimum.", "top_above_the_reactants_eV": {"rev-vdW-DF2": 0.98, "r²SCAN+rVV10": 0.97, "optB88-vdW": 1.09, "RPBE": 1.22, "range": "0.25 eV, 23% of their mean size (0.12 eV without RPBE)"}, "reaction_energy_eV": {"rev-vdW-DF2": -0.02, "r²SCAN+rVV10": -0.07, "optB88-vdW": 0.04, "RPBE": 0.22, "range": "0.29 eV, of values near zero (0.11 eV without RPBE)", "signs": "differ"}, "rates": {"about": "By transition-state theory, at kT/h over the highest in free energy of the top and the two sides, with no tunnelling, diffusion or count of equivalent paths. Where two fragments meet, a constant is per site, and is to be multiplied by both coverages. The adsorbate's atoms vibrate harmonically on a rigid slab, with imaginary modes and those under 50 cm⁻¹ raised to that, which understates the entropy of what is loosely bound.", "°C": [200, 300, 400], "forward": {"rev-vdW-DF2_zero_point_change_to_the_top_eV": -0.17, "rev-vdW-DF2_prefactor_over_the_top_at_300_°C_per_s": "6.8e+12", "log10_rate_constant_per_s": {"rev-vdW-DF2": [4.1, 5.6, 6.8], "r²SCAN+rVV10": [4.2, 5.8, 6.9], "optB88-vdW": [2.9, 4.7, 6.0], "RPBE": [1.6, 3.6, 5.0], "range": [2.6, 2.2, 1.9], "range_without_RPBE": [1.3, 1.1, 0.9]}}, "backward": {"rev-vdW-DF2_zero_point_change_to_the_top_eV": -0.02, "rev-vdW-DF2_prefactor_over_the_top_at_300_°C_per_s": "6.7e+12", "log10_rate_constant_per_s": {"rev-vdW-DF2": [2.2, 4.1, 5.4], "r²SCAN+rVV10": [1.9, 3.8, 5.2], "optB88-vdW": [1.8, 3.7, 5.1], "RPBE": [2.4, 4.2, 5.5], "range": [0.6, 0.5, 0.4], "range_without_RPBE": [0.4, 0.4, 0.3]}}}, "in_rev-vdW-DF2": {"apart": {"NH2*": "N to 1 Ru and 1 Si", "H*": "H to 1 Ru", "NH*": "N to 2 Ru and 1 Si"}, "along_the_path": {"before": {"eV_against_the_top_on_the_structures_mesh": -0.94, "parting_N1–H2_Å": 1.02, "bonded": "N to 1 Ru and 1 Si"}, "top": {"eV_against_the_top_on_the_structures_mesh": 0.0, "parting_N1–H2_Å": 1.4, "bonded": "N to 2 Ru and 1 Si; H to 1 Ru"}, "after": {"eV_against_the_top_on_the_structures_mesh": -0.98, "parting_N1–H2_Å": 2.53, "bonded": "N to 2 Ru and 1 Si; H to 1 Ru"}}, "at_the_top": {"bonds_to_the_slab_Å": {"N1–Si(s)": [1.79], "N1–Ru(s)": [2.16, 2.22], "H2–Ru(s)": [1.7]}, "own_bonds_Å": {"N1–H3": 1.02}, "bader_charge_e": -0.87, "bader_charges_e": {"N1": -1.39, "H2": 0.1, "H3": 0.41}, "work_function_eV": {"clean": 5.14, "with_it": 4.67}, "d_band_centre_of_the_bonded_atoms_when_clean_eV": -1.33, "largest_move_of_a_slab_atom_Å": 0.3, "wavenumbers_cm-1": "1145i 300 411 462 584 702 1068 1798 3391", "structure_Å": "N1 0.00 0.00 1.12; H2 -0.08 -1.34 1.52; H3 0.01 0.28 2.11; Si(s) -1.17 0.75 -0.01; Ru(s) 1.70 0.47 -0.13; Ru(s) 0.05 -1.85 -0.11"}}, "run_times": ["a search for a fragment's poses with the learned potential PET-MAD (67 atoms): 80 s on 16 vCPUs (Intel Xeon).", "a search for a step's saddles with the learned potential PET-MAD (67 atoms): 778 s on 16 vCPUs (AMD EPYC).", "rev-vdW-DF2 search for a saddle and its ends in our DFT code, with the learned potential PET-MAD choosing the steps, 2 runs (67 atoms): 286 to 460 s each on 16 vCPUs (AMD EPYC).", "rev-vdW-DF2 relaxation of a slab in our DFT code (64 atoms): 22 s on 16 vCPUs (AMD EPYC).", "rev-vdW-DF2 single point on a slab in our DFT code, with a search for lower electronic states, 3 runs (64 to 67 atoms): 13 to 231 s each on 16 vCPUs (AMD EPYC, Intel Xeon).", "r²SCAN+rVV10 single point on a slab in our DFT code, with a search for lower electronic states, 2 runs (64 to 67 atoms): 57 to 74 s each on 16 vCPUs (AMD EPYC).", "optB88-vdW single point on a slab in our DFT code, with a search for lower electronic states, 2 runs (64 to 67 atoms): 25 to 27 s each on 16 vCPUs (AMD EPYC).", "RPBE single point on a slab in our DFT code, with a search for lower electronic states, 2 runs (64 to 67 atoms): 15 to 35 s each on 16 vCPUs (AMD EPYC, Intel Xeon).", "searches for saddles and their ends with a learned potential, and not DFT (67 atoms): 4 s on one shared H100.", "rev-vdW-DF2 force constants of an adsorbate by finite differences in our DFT code (67 atoms): 144 s on 16 vCPUs (AMD EPYC)."]}